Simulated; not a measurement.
{"formula": "C5H7NO", "space_group": "P2_1/c", "property": "relaxed structure and formation energy", "method": {"name": "r²SCAN+rVV10", "program": "dft", "known_error": "On molecular and organic crystals with hydrogen in our tests, none with a Hubbard U, it put 14 formation energies 0.1 eV per atom below their measured enthalpies, and made volumes 5% too small, on average. Its competing phases and elements may have used any of our builds. Put on one zero, their energies agreed within 0.13 meV per atom in nine of ten, but about one magnetic run in fifty ended in another state."}, "notes": ["A learned potential took the relaxation's first steps, and DFT finished it. No distortion of lower symmetry was looked for, except any that an order of spins or orbitals brings, so the crystal may be unstable against one.", "The hull is built from a list of measured and predicted phases of these elements, in the same method. Most of those were relaxed by a learned potential and then loosely by DFT, which in a few left the potential's cell as it was.", "The formation energy leaves out zero-point energy, which matters with so much hydrogen, and in our tests those of compounds rich in N–H bonds lay 0.06 to 0.19 eV per atom below their measured enthalpies.", "The cohesive energy is relative to free atoms, and not to free molecules.", "An organic compound can lie far above the hull and still keep, since its bonds change only over high barriers.", "The groups are judged by their atoms' distances, and leave out bonds to metals.", "A label such as C1 counts that element's sites, in the structure's order.", "The formation energy is relative to graphite, H₂ molecules, O₂ molecules and N₂ molecules.", "Our list of phases has no other structure of this formula, so none was compared.", "In a crystal of molecules, the gap in r²SCAN+rVV10 was typically 35 to 45% narrower than by G₀W₀ in our tests."], "values": {"formation_energy_eV_per_atom": -0.26, "energy_above_hull_meV_per_atom": 124, "cohesive_energy_eV_per_atom": 4.73, "band_gap_eV": 3.58, "gap_is_direct": true, "least_direct_gap_eV": 3.58, "density_g_per_cm3": 1.37, "volume_Å3_per_atom": 8.38, "magnetic_order": "none", "covalent_groups_of_non_metals_per_formula_unit": {"C5H7NO": 1}, "dimensions_of_bonding": 0, "is_polar": false, "nearest_neighbours_Å": {"H–N": 1.02, "C–H": 1.08, "C–O": 1.25, "C–N": 1.32}, "neighbours": {"C1": "1 O at 1.25 Å and 2 C at 1.41 and 1.52 Å", "C2": "1 H at 1.08 Å and 2 C at 1.38 and 1.41 Å (C–C–C 110°)", "C3 and C5": "2 H at 1.09 to 1.10 Å (107° apart) and 2 C at 1.50 to 1.53 Å (C–C–C 104 to 105°)", "C4": "1 N at 1.32 Å and 2 C at 1.38 and 1.50 Å", "H1, H2, H4, H5 and H6": "1 C at 1.08 to 1.10 Å", "H3 and H7": "1 N at 1.02 Å, facing 1 O at 1.81 to 1.83 Å (N–H···O 166 to 167°)", "O": "1 C at 1.25 Å", "N": "2 H at 1.02 Å (119° apart) and 1 C at 1.32 Å"}, "lowest_mixture_of_other_formulas": [{"formula": "NH3·H2O", "space_group": "Pbca", "share_of_atoms": 0.5, "formation_energy_eV_per_atom": -0.675}, {"formula": "C", "share_of_atoms": 0.321}, {"formula": "CH4", "space_group": "I-43m", "share_of_atoms": 0.179, "formation_energy_eV_per_atom": -0.258, "structure_is_from": "the Materials Project"}], "energy_above_that_mixture_meV_per_atom": 124}, "measured": ["Measured at 103 K: a = 5.644 Å, b = 12.085 Å, c = 7.356 Å and β = 102.03° (Butcher et al., Acta Crystallographica E, 2007; COD 2212078). The relaxed volume is 4.3% smaller. In the measured cell, the relaxed fractional coordinates put every atom but H within 0.08 Å of its measured place, and every H within 0.21 Å. A measured place of H is often rough, above all where it was found with X-rays, which hardly see H and put it too near the atom that it is bonded to.", "Measured: volume 8.76 Å³/atom (103 K, diffraction)."], "structure": {"cell": {"a": 5.563, "b": 12.045, "c": 7.143, "beta": 101.18}, "sites": [["C", "4e", 0.0147, 0.1311, 0.2486], ["C", "4e", 0.0467, 0.2468, 0.2702], ["C", "4e", 0.2413, 0.0719, 0.356], ["C", "4e", 0.2768, 0.2303, 0.8765], ["C", "4e", 0.4207, 0.1652, 0.4311], ["H", "4e", 0.0883, 0.6916, 0.7892], ["H", "4e", 0.1924, 0.0224, 0.4717], ["H", "4e", 0.2735, 0.061, 0.8881], ["H", "4e", 0.3107, 0.0145, 0.2604], ["H", "4e", 0.4177, 0.6643, 0.1351], ["H", "4e", 0.4854, 0.1618, 0.5855], ["H", "4e", 0.4551, 0.6253, 0.492], ["O", "4e", 0.1685, 0.5803, 0.3407], ["N", "4e", 0.3732, 0.1319, 0.9252]], "relaxed_in": "r²SCAN+rVV10", "before_relaxation": {"source": "a measured one from the Crystallography Open Database", "space_group": "P2_1/c", "cell": {"a": 5.644, "b": 12.085, "c": 7.356, "beta": 102.03}, "sites": [["C", "4e", 0.0074, 0.1313, 0.2443], ["C", "4e", 0.0427, 0.2466, 0.2663], ["C", "4e", 0.2315, 0.071, 0.3481], ["C", "4e", 0.2698, 0.232, 0.8707], ["C", "4e", 0.4104, 0.1631, 0.4261], ["H", "4e", 0.0735, 0.6987, 0.7836], ["H", "4e", 0.1927, 0.0253, 0.4497], ["H", "4e", 0.2881, 0.0733, 0.885], ["H", "4e", 0.2992, 0.0227, 0.263], ["H", "4e", 0.4439, 0.6599, 0.1288], ["H", "4e", 0.4609, 0.1573, 0.563], ["H", "4e", 0.4822, 0.6307, 0.5125], ["O", "4e", 0.176, 0.582, 0.3425], ["N", "4e", 0.3698, 0.1344, 0.9199]]}}, "notes_on_the_results": {"notes": ["The strongest bonds, judged by their lengths, form separate C₅H₇ON groups, and the shortest contact between those is H–O at 1.81 Å. Between atoms other than H it is O–N at 2.82 Å.", "The relaxed crystal is itself among the listed phases, and the Materials Project or the COD lists a sample in its space group.", "No moments survive from a start with parallel spins.", "The band gap is direct, at the zone-boundary point k = (0.5, 0, 0). The conduction bands are as low at a point near k = (0.42, 0, 0.28), to within 0.01 eV. Here k is in the reciprocal axes of the conventional cell."]}, "run_times": {"relaxation_and_ground_state": ["The learned potential PET-MAD, first guess at the structure, which DFT may not use (56 atoms): 25 s on 4 vCPUs (Intel Xeon).", "r²SCAN+rVV10 single point (56 atoms, 24 k-points, spin-polarised): 18 s on 16 vCPUs (Intel Xeon).", "r²SCAN+rVV10 relaxation, 3 runs (56 atoms): from 11 s (24 k-points, 2 steps) to 27 s (24 k-points, 12 steps) on 16 vCPUs (Intel Xeon), summing to 63 s.", "r²SCAN+rVV10 single point with band energies, 3 runs (56 atoms, 24 k-points): from 11 s (bands at 10 k-points) to 23 s (bands at 80 k-points) on 16 vCPUs (Intel Xeon), summing to 51 s.", "Together these used 37 vCPU-minutes."]}}